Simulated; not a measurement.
{"formula": "NiCrO3", "space_group": "P-1", "property": "effective masses", "method": {"name": "r²SCAN+U without spin–orbit coupling or phonons, as the bare bands' conductivity masses, averaged over each edge's carriers at 300 K", "program": "The DFT code and BoltzTraP2 26.3.1"}, "notes": ["A carrier's mass is the harmonic mean over directions.", "The distance to the next band is the least at one k-point, among the states within 0.1 eV of the edge.", "The moments are held in their order, which a real crystal may have lost at 300 K. Another order, even of nearly the same energy, can halve or double a heavy mass.", "These masses can depend strongly on the U, and with the same U two codes differed by a quarter in one of our tests. Real carriers in such a crystal may hop as small polarons, which are left out.", "The remaining notes are on the crystal's structure and ground state.", "In our tests on oxides, the gap in r²SCAN with a U missed measured ones by 0.5 eV on average, and was about as often too wide as too narrow.", "r²SCAN+U can choose the wrong magnetic order, or give one to a crystal that really has none.", "With a U, an order of the d orbitals can distort a crystal far more than it really does."], "caution": "Some of these results are doubtful; see the notes after them.", "structure": {"cell": {"a": 4.885, "b": 4.925, "c": 5.286, "alpha": 91.77, "beta": 115.54, "gamma": 118.78}, "sites": [["Ni", "2i", 0.2043, 0.3487, 0.0562], ["Cr", "2i", 0.2006, 0.8385, 0.548], ["O", "2i", 0.0094, 0.9499, 0.7363], ["O", "2i", 0.2963, 0.5664, 0.7317], ["O", "2i", 0.3168, 0.7725, 0.2602]], "relaxed_in": "r²SCAN+U (U = 2.4 eV on Ni and 1 eV on Cr)", "starting_structure": "a calculated one from the Open Quantum Materials Database"}, "values": {"electron_mass_mₑ": 5.2, "electron_masses_by_direction_mₑ": {"at 13° from c": 2.5, "at 10° from the normal to the ac plane": 10, "at 28° from [101]": 14}, "electron_density_of_states_mass_mₑ": 6.8, "effective_density_of_conduction_states_at_300_K_per_cm3": 4.4e+20, "distance_to_the_next_conduction_band_of_its_spin_eV": 0.02, "hole_mass_mₑ": 2.0, "hole_masses_by_direction_mₑ": {"at 15° from c": 1.1, "at 17° from [1−11]": 2.7, "at 13° from the normal to the ac plane": 4.7}, "hole_density_of_states_mass_mₑ": 3.3, "effective_density_of_valence_states_at_300_K_per_cm3": 1.5e+20, "distance_to_the_next_valence_band_of_its_spin_eV": 0.19}, "ground_state": {"method": "r²SCAN+U", "program": "dft", "energy_above_hull_meV_per_atom": 41, "magnetic_order": "antiferromagnetic", "kind_of_order_is_decided_in_this_method": false}, "notes_on_the_results": {"notes": ["The gap of these bands, 0.70 eV, is well under HSE06's, 2.00, but HSE06 can overstate the gaps of such compounds, so either may be the nearer.", "The magnetic cell is twice as large as the crystal's primitive cell. That folds the bands, so the next band can be the same one, brought from another wavevector.", "The remaining notes are on the crystal's structure and ground state.", "The crystal's relaxation began in space group R-3 with 10 atoms in the primitive cell, and didn't keep that symmetry.", "The magnetic order is undecided, since the states that were compared may fill their orbitals differently.", "Against the structure on which the magnetic orders were first compared, the lowest one's relaxation strains the crystal by up to 2.6% and shifts atoms by up to 0.07 Å."], "on_the_method": {"known_error": "We have no test on magnets or on bands as narrow as its electrons', whose masses depend strongly on the functional and the U, and whose real carriers often hop as small polarons."}}, "run_times": {"this_property": ["r²SCAN+U single point with band energies, 6 runs (20 atoms, 256 k-points, spin-polarised): from 12 s (bands at 2 k-points) to 96 s (bands at 320 k-points) on 16 vCPUs, summing to 5.4 min.", "BoltzTraP2, band interpolation and Boltzmann transport (20 atoms, 10 bands, 667 irreducible k-points): 14 s on 4 vCPUs (Intel Xeon).", "Together these used 88 vCPU-minutes."]}}